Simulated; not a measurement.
{"formula": "PbI2", "space_group": "P3m1", "property": "refractive index and optical absorption", "method": {"name": "r²SCAN with spin–orbit coupling, by independent particles, with the shift that would give HSE06's gap without the coupling, and without excitons, local fields or phonons", "program": "dft", "known_error": "In our tests it missed 15 measured gaps of compounds of Tl, Pb or Bi by 0.4 eV on average, mostly too low, and eight refractive indices were 4% too high."}, "notes": ["Each transition is smeared by 0.1 eV, which limits how well an onset is placed.", "Local fields would lower the index and the absorption most for light polarised perpendicular to its layers. In our tests on four layered semiconductors, that index less the one within the layers was 0.2 to 0.6 too high, so a large birefringence may be half the real one, and a small one many times too small or of the wrong sign.", "In our tests on five halides of Tl or Pb, HSE06's gap with the coupling was 0.4 to 1.0 eV narrower than the measured one.", "The remaining notes are on the crystal's structure and ground state.", "Without spin–orbit coupling, the gap in r²SCAN+rVV10 of a halide of Tl or Pb is typically about 10% too narrow.", "With spin–orbit coupling a gap in r²SCAN+rVV10 is usually too narrow, so it needn't be nearer the real one than the gap without."], "caution": "Some of these results are doubtful; see the notes after them.", "values": {"refractive_index_at_long_wavelengths": 2.58, "electronic_permittivity": 6.63, "refractive_index_at_589_nm": 3.0, "refractive_index_at_589_nm_by_polarisation": {"across c": 3.08, "along c": 2.82}, "birefringence_at_long_wavelengths": 0.087, "birefringence_at_589_nm": 0.265, "abbe_number": null, "onset_of_direct_absorption_at_1_per_μm_eV": 2.11, "onset_above_band_gap_eV": 0.05, "onset_of_direct_absorption_at_10_per_μm_eV": 2.67, "direct_absorption_at_589_nm_per_μm": 0.98, "efficiency_of_an_ideal_solar_cell_0.5_μm_thick_by_direct_absorption_percent": 19.7}, "measured": ["Measured on PbI2 (P-3m1): electronic permittivity 5.9 (along c, infrared reflectivity).", "Measured on PbI2 (2H, P-3m1): electronic permittivity 5.9 (along c).", "Measured on PbI2 (P-3m1): refractive index 2.7.", "Measured on PbI2 (P-3m1): refractive index 2.8 (at 589 nm, in the basal plane).", "Measured on PbI2 (P-3m1): refractive index 2.13 (at 589 nm, along c)."], "structure": {"cell": {"a": 4.56, "c": 21.182}, "sites": [["Pb", "1a", 0, 0, 0], ["Pb", "1a", 0, 0, 0.3329], ["Pb", "1b", "1/3", "2/3", 0.6665], ["I", "1a", 0, 0, 0.5776], ["I", "1b", "1/3", "2/3", 0.244], ["I", "1b", "1/3", "2/3", 0.9112], ["I", "1c", "2/3", "1/3", 0.0888], ["I", "1c", "2/3", "1/3", 0.4217], ["I", "1c", "2/3", "1/3", 0.7553]], "relaxed_in": "r²SCAN+rVV10", "starting_structure": "a measured one from the Crystallography Open Database"}, "ground_state": {"method": "r²SCAN+rVV10", "program": "dft", "energy_above_hull_meV_per_atom": 0, "magnetic_order": "none"}, "notes_on_the_results": {"notes": ["Every transition is moved up by 0.31 eV, which without the coupling would make the least direct gap 2.94 eV, as in HSE06. The coupling narrows r²SCAN's least direct gap by 0.88 eV, to 1.75 eV, which the shift makes 2.06 eV. It narrows r²SCAN's band gap by 0.88 eV, and the same change turns the 2.94 eV in HSE06 into 2.06 eV.", "Some polarisation reaches 1 per μm at 2.08 eV, and at 2.46 eV all of them do, a spread of 0.38 eV. By axis, it is first reached at 2.08 eV across c and 2.46 eV along c.", "Up to 9 eV, the mean ε₂, smoothed by 0.1 eV, has peaks of 11 at 3.6 eV and 9.7 at 5.3 eV.", "Light of 589 nm lies above the direct gap, so the index there is the real part of a complex one, which we haven't tested and which can change fast with the wavelength. The mean index rises by 0.4081 from 656 to 486 nm, for an Abbe number of 4.9, which doesn't count, since the crystal absorbs at or near those wavelengths.", "Sunlight (AM1.5G) offers 13.4 mA/cm² above the band gap of 2.06 eV, of which a film 500 nm thick on a mirror, with no reflection at its front, absorbs 12.2. With only the radiative loss of a perfect absorber with that gap, a film's efficiency would be 19.7%.", "Without the coupling, by the same functional and shift, absorption would reach 1 per μm at 3.24 eV, which is 0.30 eV above its band gap of 2.94 eV; the spread between polarisations would be 0.34 eV; the index at 589 nm would be 2.65; the Abbe number would be 9.6; a film's efficiency would be 3.1%."]}, "run_times": {"this_property": ["r²SCAN single point, 2 runs (9 atoms): 8 s (36 k-points) and 14 s (144 k-points) on 4 vCPUs (AMD EPYC).", "r²SCAN single point with band energies, 2 runs (9 atoms, 36 k-points): 14 s (bands at 15 k-points) and 20 s (bands at 31 k-points) on 4 vCPUs (AMD EPYC).", "HSE06 single point with band energies (9 atoms, 36 k-points, bands at 3 k-points): 39 s on 16 vCPUs (AMD EPYC).", "r²SCAN+SOC single point with band energies (9 atoms, 36 k-points, with a search for the band edges over many further k-points): 18 s on 16 vCPUs (AMD EPYC).", "r²SCAN+SOC single point with independent-particle optics (9 atoms, 36 k-points, 2,304-point k-mesh for the optics, 272 bands): 8.6 min on 16 vCPUs (AMD EPYC).", "r²SCAN single point with independent-particle optics (9 atoms, 36 k-points, 2,304-point k-mesh for the optics, 136 bands): 88 s on 16 vCPUs (AMD EPYC).", "r²SCAN single point with independent-particle optics (9 atoms, 72 k-points, 136 bands, k·p interpolation between the k-points): 69 s on 4 vCPUs (AMD EPYC).", "Together these used 3.1 vCPU-hours."]}}